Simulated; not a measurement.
{"formula": "AgNO3", "space_group": "R3c", "property": "electric field gradients and quadrupole couplings", "method": {"name": "r²SCAN", "program": "dft", "known_error": "In our tests on 74 crystals, 83 quadrupole couplings of various elements lay typically 10% from the measured ones, and within 25% four times in five, though small ones can be far off."}, "notes": ["The gradients are for atoms at rest. Vzz is the tensor's principal value of largest size. A coupling is the size of eQVzz/h, for the isotope's tabulated quadrupole moment Q (Stone, IAEA, INDC(NDS)-0833, 2021).", "The remaining notes are on the crystal's structure and ground state.", "r²SCAN puts Cu's and Ag's filled d levels too high, so such a compound's gap is typically 0.8 to 1.5 eV too narrow, and can close."], "values": {"sites": {"Ag": {"Vzz_1e21_V_per_m2": 3.23, "asymmetry": 0.0}, "N": {"Vzz_1e21_V_per_m2": -1.24, "asymmetry": 0.0, "Vzz_axis": "along c", "isotope": "14N", "quadrupole_coupling_size_MHz": 0.611, "highest_NQR_line_MHz": 0.459}, "O": {"Vzz_1e21_V_per_m2": 21.5, "asymmetry": 0.78, "isotope": "17O", "quadrupole_coupling_size_MHz": 13.3, "highest_NQR_line_MHz": 3.65}}}, "structure": {"cell": {"a": 5.155, "c": 16.389}, "sites": [["Ag", "6a", 0, 0, 0], ["N", "6a", 0, 0, 0.2246], ["O", "18b", 0.1264, 0.398, 0.3906]], "relaxed_in": "r²SCAN", "starting_structure": "a calculated one from the Materials Project"}, "ground_state": {"method": "r²SCAN", "program": "dft", "energy_above_hull_meV_per_atom": 0, "magnetic_order": "none"}, "notes_on_the_results": {"notes": ["By Löwdin's projections, N's p orbital along the axis of Vzz holds 1.17 electrons, and the two across it 0.98 each on average. These counts move charge from anions to cations, so they compare only between sites with like neighbours, and to about 0.03 electron. So small an imbalance says little about the gradient."]}, "run_times": {"this_property": ["r²SCAN single point with electric field gradients (10 atoms, 320 k-points): 4 s on 4 vCPUs (AMD EPYC).", "r²SCAN single point (10 atoms, 320 k-points): 5 s on 4 vCPUs (AMD EPYC).", "Together these used 36 vCPU-seconds."]}}